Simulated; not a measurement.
{"formula": "MgAl2Te4", "space_group": "P-42m", "property": "orbital make-up of the electronic states", "method": {"name": "r²SCAN+rVV10, with Löwdin's projections of the states", "program": "our DFT code", "known_error": "In our tests on 61 crystals, our DFT code and VASP agreed within 0.05 eV on a centre and 1 point on a share nine times in ten, but another choice of orbitals often changes a share by 10 to 60% of itself, and typically moves a centre by 0.1 eV, or by 0.3 for an early metal's d and 0.7 for a metal's p."}, "notes": ["Our DFT code projects the states on free atoms' orbitals, made orthogonal by Löwdin's method, and our own script averages over energy, so counts and shares are approximate.", "A shell's centre is the mean energy of the middle 80% of its filled states, over all its element's atoms, and its marks are the means around their 10% and 90% points. Its count includes its share of the bonds, so a formally empty shell has one too.", "Energies are from the valence-band top, and states are counted down to −17 eV. A shell may have gaps between its marks, so its centre is a mean and needn't be a level. Weight in a distant band can pull a mark far out, and the centre too.", "The shares of the highest filled and the lowest empty state are means over any states that are degenerate with them. Those within 0.3 eV can differ, since a flatter band nearby can outweigh that state.", "These states are calculated without spin–orbit coupling, which would split Te 5p.", "The remaining notes are on the crystal's structure and ground state.", "The gap in r²SCAN+rVV10 is typically 20 to 30% too narrow, by our tests.", "With spin–orbit coupling a gap in r²SCAN+rVV10 is usually too narrow, so it needn't be nearer the real one than the gap without."], "caution": "Some of these results are doubtful; see the notes after them.", "values": {"filled_shells": {"Al 3p": {"electrons_per_atom": 1.8, "centre_eV": null, "lower_mark_eV": null, "upper_mark_eV": -1.5}, "Te 5s": {"electrons_per_atom": 1.7, "centre_eV": -10.69, "lower_mark_eV": -11.3, "upper_mark_eV": -7.3}, "Te 5p": {"electrons_per_atom": 4.6, "centre_eV": -2.05, "lower_mark_eV": -4.4, "upper_mark_eV": -0.4}}, "shares_within_0.3_eV_of_the_valence_band_top_percent": {"Te 5p": 94, "Te 5s": 2, "Al 3p": 2, "the rest": 3}, "shares_within_0.3_eV_of_the_conduction_band_bottom_percent": {"Te 5p": 27, "Al 3p": 18, "Te 5s": 7, "the rest": 48}, "shares_of_the_highest_filled_state_percent": {"Te 5p": 95, "Te 5s": 1, "Al 3p": 1, "the rest": 2}, "shares_of_the_lowest_empty_state_percent": {"Te 5p": 25, "Te 5s": 14, "the rest": 61}}, "structure": {"cell": {"a": 5.962, "c": 6.309}, "sites": [["Mg", "1a", 0, 0, 0], ["Al", "2f", 0.5, 0, 0.5], ["Te", "4n", 0.2708, 0.2708, 0.2485]], "relaxed_in": "r²SCAN+rVV10", "starting_structure": "a calculated one from the Alexandria database"}, "ground_state": {"method": "r²SCAN+rVV10", "program": "our DFT code", "energy_above_hull_meV_per_atom": 17, "magnetic_order": "none"}, "notes_on_the_results": {"notes": ["Part of Al 3p lies far down, among the s bands, which pull its lower mark down to −10.8 eV, and can pull its centre too, which comes out at −4.56 eV, so neither is given as a value.", "The rest of the states lies in shells that aren't named, such as most elements' outer s, or in no orbital, as between the atoms. At the conduction-band bottom it is so large that the named shells are a poor description. Most metals' empty p shells aren't projected on, so their neighbours' counts and shares take in part of that weight.", "The remaining notes are on the crystal's structure and ground state.", "The crystal lies 17 meV per atom above another structure of this formula, one built by analogy with a form of ZnAl₂Te₄, in space group I-4."]}, "run_times": {"this_property": ["Our DFT code, r²SCAN+rVV10 single point with density of states (7 atoms, 100 k-points, 900-point k-mesh for the density of states): 16 s on 16 vCPUs (AMD EPYC)."]}}